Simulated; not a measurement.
{"film": "amorphous In–Ga–Zn oxide (In:Ga:Zn = 3:2:1)", "defect": "one H in an oxygen vacancy", "method": "Plane-wave PAW DFT in VASP 6.6.1, with the potentials In_d, Ga_d_GW, Zn, O and H, at 450 eV, in a periodic amorphous cell of about 72 metal atoms, made self-consistent at the one k-point (¼, ¼, ¼). Each run begins with a rough one in PBEsol, which in a charged cell gives a BRMIX warning, as it starts from neutral atoms. Every run is a single point at a structure that r²SCAN relaxed in our DFT code, in a cell that a learned potential had quenched. A defect's structure is a minimum from a search about one site. It needn't be the lowest there, nor its charge the stable one. The cell has one defect for about 100 O, and a uniform background cancels any charge. Its O are matched to the perfect film's by the least movement, which also names any vacant site, and a distance from the defect is from the nearest of that site and its H. r²SCAN and LAK are meta-GGAs, and HSE06 is a screened hybrid. A shift is a core electron's binding energy, as XPS sees it, less its element's mean in the perfect cell. An initial-state shift has no hole, and is that of the depth of r²SCAN's 1s level, for the metals too. A shift with the hole comes from the cost in total energy of taking an electron from one atom's O 1s, In 3d, Ga 2p or Zn 2p shell and out of the cell, while the valence electrons relax, without spin, and the atoms and the other core electrons are held. That cost less the 1s level's depth is set against its mean over eight O, or two atoms of that metal, drawn at random from the perfect cell, and the difference is added to the initial-state shift. A defect's cell is aligned with the perfect one on the levels of the half of the atoms that lie furthest from the defect. The atoms described are any hydroxyl's O, the nearest metal to any H on metal and, where electrons are trapped, the nearby metal or pair of metals whose spheres gain most s electrons in r²SCAN. Beside an H, those must also match the metals that hold the electrons in our DFT code. If that leaves no O or no metal, the most changed one is added, which is that within 4 Å whose 1s level the defect moves most, up or down. In, Ga and Zn count as bonded to O within 2.65, 2.35 and 2.5 Å, and to H within 2.45, 2.2 and 2.25, and H to O within 1.3.", "film's_making": "The film is modelled by 8 cubic, periodic and stoichiometric cells of 174 atoms, with no surface and no hydrogen of their own. A learned potential cooled each from a melt, at 10 K/ps from 1,900 to 700 K, at no pressure. r²SCAN relaxed the cells to zero pressure, though a cube keeps a shear stress of about 1 GPa, and aged them: it put a vacancy (neutral, and +2) or a proton at each O, or a hydride beside each metal atom, relaxed, undid that and relaxed again, and kept any form that was over 0.04 eV lower with no O–O or metal–metal bond. A wider search can still find lower ones. A sputtered or ALD film isn't made so, and its structure may differ.", "known_errors": "An initial-state shift can have the wrong sign beside a defect: in our first 450 or so defects, r²SCAN's hole added 0.4 to 1.0 eV at a hydroxyl, and took 0.3 to 1.0 eV from a metal with trapped electrons, 0.2 ± 0.1 from a hydride's metal and 0.1 ± 0.2 from an O beside a vacancy. Beside a charged defect that was alone, with no free carriers, the shifts would be roughly 0.2 eV higher for each positive charge and lower for each negative one, which can be 100% of them, and that isn't added. The few drawn atoms leave the zero of the shifts with a hole unsure by about 0.04 eV, or 8% of a shift of 0.5 eV. In five defects' cells, a cutoff of 600 eV or four k-points moved r²SCAN's shifts by at most 0.01 eV, or 2% of their mean size. Between gases, such shifts were within about 5% of those of PySCF with all electrons, though each metal had only two or three gases. No larger cell was tried, and no second code has repeated a film.", "lab_check": "Against hydroxyls' measured O 1s shifts in eight crystalline hydroxides and oxyhydroxides, r²SCAN's were 14% (0.16 eV) off on average, mostly too small, which passes our bar of 25%. LAK's and HSE06's were 12% off. In amorphous InGaZnO₄, ZnGa₂O₄ and ZnAl₂O₄, seven separations of O 1s from a metal's line, less the same in that metal's own oxide, were 92% (0.23 eV) off in r²SCAN, which misses that bar, though the sources themselves scatter by 0.1 to 0.3 eV. The shifts of metal–metal bonds in GaSe and InSe had the right sign and were 33% too small, but are too few for a test. No shift at a vacancy or a hydride was checked.", "series": "XPS shifts: single H atoms in oxygen vacancies in amorphous In–Ga–Zn oxide (In:Ga:Zn = 3:2:1)", "cell": {"name": "cell 8, site 85", "atoms_with_no_defect": "In36 Ga24 Zn12 O102", "side_Å": 13.08, "film's_density_g/cm³": 6.15}, "charge": "−1", "hydrogen_is": "H on metal", "metals_about_the_vacant_site_in_the_perfect_film": "In4", "atoms_within_4_Å_of_the_defect_or_described_below,_by_their_numbers_in_this_cell,_xyz_in_Å": "the vacant site: -0.23 -0.03 0.20; H 173: 0.00 0.00 0.00; In 34: 0.29 1.70 0.63; In 1: 1.19 -1.54 -0.14; In 20: -1.97 -1.36 1.06; O 152: 1.73 0.15 -1.84; O 124: -0.65 -2.60 -0.17; In 3: -0.15 0.72 -2.59; O 94: 0.54 0.97 2.61; O 156: -0.15 2.47 -1.36; O 161: 1.08 -1.87 2.07; O 99: 2.92 -0.52 0.58; O 138: -0.78 -1.24 -2.71; O 101: -2.86 1.41 -0.75; O 76: -1.36 2.82 1.36; O 146: 2.23 2.44 0.49; Ga 51: -3.02 1.86 1.06; In 28: 3.43 1.07 -0.71; In 29: 2.10 -0.32 3.17; O 111: 1.73 -2.98 -1.61; O 97: -2.88 1.02 2.73; O 134: -3.60 -1.81 -0.32", "about_this_form": ["A wider search in r²SCAN has since found a lower form at this site and charge.", "In r²SCAN this form's highest filled level lies over the conduction edge or within 0.3 eV of it, so in a larger cell the band may take its electrons.", "Its H is bonded as at charge +1, and metals nearby trap the two further electrons. Except in Ga-rich films with no In, such forms nearly always lie over their site's form at +1 in HSE06, even with the Fermi level at the conduction edge."], "atoms": [{"line": "O 1s of atom 97", "is": "the most changed O within 4 Å", "neighbours_(and_how_many_O_each_metal_has)": "Ga at 1.88 Å (4 O), Zn at 1.95 Å (4 O), In at 2.24 Å (5 O)", "from_the_defect_Å": 3.81, "in_the_perfect_film": "Ga at 1.92 Å (4 O), Zn at 1.97 Å (4 O), In at 2.17 Å (6 O)", "moved_from_there_Å": 0.94, "initial-state_shift_in_r²SCAN_eV": -0.17, "of_which_the_change_from_the_perfect_film_eV": -0.52, "shift_with_the_hole_eV": {"r²SCAN": -0.63, "LAK": -0.67, "HSE06": -0.72}}, {"line": "In 3d of atom 34", "is": "the nearest metal to an H on metal", "neighbours": "O at 2.08, 2.11, 2.13 and 2.18 Å; H at 1.84 Å; nearest metal Zn at 3.27 Å", "from_the_defect_Å": 1.84, "in_the_perfect_film": "O at 2.05, 2.08, 2.10, 2.11 and 2.26 Å; nearest metal In at 3.12 Å", "moved_from_there_Å": 0.29, "initial-state_shift_in_r²SCAN_eV": 0.04, "of_which_the_change_from_the_perfect_film_eV": 0.17, "shift_with_the_hole_eV": {"r²SCAN": -0.11, "LAK": -0.15, "HSE06": -0.13}}, {"line": "In 3d of atom 20", "is": "a metal with a share of the trapped electrons", "neighbours": "O at 2.18, 2.19 and 2.36 Å; nearest metal Zn at 3.01 Å", "from_the_defect_Å": 2.35, "in_the_perfect_film": "O at 2.10, 2.15, 2.15, 2.17, 2.36 and 2.36 Å; nearest metal Ga at 3.00 Å", "moved_from_there_Å": 0.44, "s_electrons_gained_in_r²SCAN": 0.34, "initial-state_shift_in_r²SCAN_eV": -0.14, "of_which_the_change_from_the_perfect_film_eV": -0.24, "shift_with_the_hole_eV": {"r²SCAN": -1.01, "LAK": -1.02, "HSE06": -1.13}}], "other_atoms_within_4_Å": {"columns": "the atom (and its neighbours), its distance from the defect in Å, its initial-state shift in r²SCAN, and the change in that from the perfect film, in eV", "rows": ["In 1 (5 O and 1 H, was 6 O) 1.95 0.22 0.20", "O 152 (In4) 2.53 -0.07 0.35", "O 124 (In3Zn) 2.63 -0.25 -0.05", "In 3 (5 O, was 6 O) 2.70 0.00 0.40", "O 94 (In3) 2.72 -0.51 -0.14", "O 156 (In3) 2.82 -0.32 0.09", "O 161 (In2Ga) 2.93 -0.50 0.03", "O 99 (In2Ga, was In3Ga) 3.02 0.21 -0.09", "O 138 (In2Ga) 3.08 -0.57 -0.03", "O 101 (In2Ga, was In3Ga) 3.14 -0.49 -0.06", "O 76 (InGa2) 3.27 0.34 -0.16", "O 146 (In3Zn) 3.34 0.21 -0.05", "Ga 51 (4 O) 3.48 -0.11 -0.26", "In 28 (5 O) 3.67 -0.12 0.12", "In 29 (5 O, was 6 O) 3.79 -0.15 0.05", "O 111 (In4) 3.80 -0.12 -0.12", "O 134 (In3Zn) 3.85 -0.39 -0.15"]}, "initial-state_shifts_in_r²SCAN_of_the_cell's_101_O": {"mean_change_from_the_perfect_film_of_the_13_within_4_Å_eV": -0.07, "greatest_eV": {"here": 1.33, "at_the_same_sites_in_the_perfect_film": 1.36}, "number_over_+0.8_eV": {"here": 2, "at_the_same_sites_in_the_perfect_film": 2}}, "rough_addition_to_the_shifts_beside_the_defect_if_it_were_alone,_with_no_background_or_free_carriers,_as_a_point_charge_in_the_film's_calculated_static_permittivity_eV": -0.18, "mean_seconds_for_one_hole_on_16_vCPUs,_with_the_last_two_starting_from_r²SCAN's_orbitals": {"the start in PBEsol": 283, "r²SCAN": 431, "LAK": 527, "HSE06": 2934}, "run_times": ["r²SCAN ground state, with core levels and field gradients, in VASP, 2 runs (174 atoms): 540 to 703 s each on 16 vCPUs (AMD EPYC, Intel Xeon).", "single points with a core hole in r²SCAN, then LAK, then HSE06, in VASP, 3 runs (174 atoms): 3,960 to 4,329 s each on 16 vCPUs (AMD EPYC, Intel Xeon).", "LAK ground state, with core levels and field gradients, in VASP (174 atoms): 787 s on 16 vCPUs (Intel Xeon).", "HSE06 ground state, with core levels and field gradients, in VASP (174 atoms): 3,574 s on 16 vCPUs (Intel Xeon)."]}